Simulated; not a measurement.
{"formula": "Li2SrMnCl6", "space_group": "R3", "property": "magnetic ground state among collinear orders", "method": {"name": "r²SCAN+U (U = 1.7 eV on Mn)", "program": "dft", "known_error": "On oxides and halides with a U in our tests, it told rightly whether a magnet has a net moment or is an antiferromagnet in 158 of 184, missed measured ordered moments by 0.3 μB on average, and gave an order to 10 of 11 that really have none. Its competing phases and elements may have used any of our builds. Put on one zero, their energies agreed within 0.13 meV per atom in nine of ten, but about one magnetic run in fifty ended in another state."}, "notes": ["The moments are spins alone, and a site's is that within a sphere whose radius is about 0.4 of its atom's shortest bond.", "In our tests on five chlorides and bromides, the gap in r²SCAN with a U was up to 1.5 eV too narrow."], "caution": "Some of these results are doubtful; see the notes after them.", "values": {"magnetic_order": "ferromagnetic", "kind_of_order_is_decided_in_this_method": false, "net_moment_μB_per_formula_unit": 5.0, "magnetisation_T": 0.25, "site_moments_μB": {"Mn": 4.52}, "list_of_orders": [{"order": "spins opposed in none of the Mn–Mn pairs at 6.63 Å and all at 7.15 Å", "energy_meV_per_magnetic_atom": 0.0}, {"order": "parallel spins", "energy_meV_per_magnetic_atom": 0}, {"order": "spins opposed in 2/3 of the Mn–Mn pairs at 6.63 Å and 1/3 at 7.15 Å", "energy_meV_per_magnetic_atom": 0.0}, {"order": "spins opposed in 2/3 of the Mn–Mn pairs at 6.63 Å and 2/3 at 7.15 Å", "energy_meV_per_magnetic_atom": 0.1}]}, "structure": {"cell": {"a": 6.629, "c": 18.12}, "sites": [["Li", "3a", 0, 0, 0], ["Li", "3a", 0, 0, 0.4931], ["Sr", "3a", 0, 0, 0.2026], ["Mn", "3a", 0, 0, 0.6931], ["Cl", "9b", 0.0037, 0.3393, 0.7606], ["Cl", "9b", 0.0161, 0.6184, 0.2673]], "relaxed_in": "r²SCAN+U (U = 1.7 eV on Mn)", "starting_structure": "a calculated one from the Alexandria database"}, "ground_state": {"method": "r²SCAN+U", "program": "dft", "energy_above_hull_meV_per_atom": 45}, "notes_on_the_results": {"notes": ["By their coarse meshes of k-points, the list's energies can be several meV off.", "The lowest orders that were compared lie within 1 meV per magnetic atom of each other, so in this method the crystal would order only below about 10 K, if at all, unless other pairs of spins couple more strongly.", "The magnetic order is undecided, since the lowest states are too close to rank with confidence. One of them has opposed spins and no net moment, and the values are for another.", "This is the lowest state found from four collinear starts. The list's distances and energies, per Mn, are from rougher runs with fewer k-points, on the structure relaxed from parallel spins. With the full k-points, and relaxed only where that promised a gain, the best other state lies within 0.1 meV per Mn of it. The gap depends on the order: in r²SCAN+U and on the same k-points, another state, with opposed spins and no net moment, has a gap that is 0.06 eV wider."]}}